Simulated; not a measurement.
{"step": "(EtCp)* → cyclo[C(CHCH3)CHCHCHCH]* + H*", "abbreviations": {"EtCp": "ethylcyclopentadienyl, C7H9"}, "face": "δ-Ni₂Si(100)", "about": "Part of a network of reactions for the thermal atomic layer deposition of Ni2Si on itself. The slab was cut from the crystal at rev-vdW-DF2's lattice (a = 5.016, b = 3.715, c = 7.040 Å), and is 6.9 Å thick, with its lowest 44% of atoms held and Ni outermost. In rev-vdW-DF2 it had the lowest surface energy, by only 1 to 3%, of 57 endings of 9 low-index faces that aren't polar, each in its smallest cell, at chemical potentials midway between those of the film's equilibria with its two neighbouring solids. In rev-vdW-DF2's tests of this slab with Cl, CO and an adatom, a finer k-mesh than the energies' moved an energy of adsorption by up to 0.007 eV (0.5%), a wider cell (where the site was the same) by 0.009 eV (0.7%), and more held layers by 0.07 eV (5.0%), where the percentages are of those energies' mean size. The film is taken to be this form of the crystal, though it may grow in another, or be amorphous.", "method": "Plane-wave PAW DFT in our DFT code. rev-vdW-DF2 made the structures and vibrations, from starts that learned potentials proposed, and r²SCAN+rVV10, optB88-vdW and RPBE are single points on those structures. optB88-vdW is close kin to rev-vdW-DF2, so their agreement shows little, and RPBE has no dispersion, so it binds large fragments too weakly. A star marks what is adsorbed. Each fragment is alone in its cell on a clean face, where a film that grows is crowded and rough. Energies are electronic, with no zero-point energy unless they say so. The slab is Ni48Si24, with its lowest 32 atoms held, in a cell of 1.05 nm² by 25 Å, with a dipole correction. Its k-mesh is 2×2 shifted for structures and 3×3 for energies, which are extrapolated from a Gaussian smearing of 0.2 eV. Each energy had a search for lower electronic states. rev-vdW-DF2's also tested for a magnet, and the other methods have spin only where it found one. Wavenumbers are with the slab held still, so by the reduced mass the stretch of a bond to one of its atoms is too low, by up to about half where that atom is much the lighter. Reactants and products are each at their lowest found, and apart, from runs that aren't among those timed here. Atoms count as bonded within 1.22 times the sum of their covalent radii plus 0.1 Å, and hollows of different stacking aren't told apart.", "search": "The learned potential PET-MAD began 18 scans and 40 guesses with the bonds half made, and refined the lowest, which it also tried at 24 other places. Another learned potential climbed from 32 copies of the lowest tops. DFT tried 4 of the lowest paths, and a lower one may exist. Moves between sites and conformers are taken to be faster than the step. One calculator jumped between all these structures, which is the likely cause of any warning on its trajectory's energy.", "known_errors": ["Against 15 barriers of small molecules on Ru, Rh, Ir and NiAl, derived from measurements (three are those of functionals that match molecular beams, one of them RPBE), the mean absolute error was 0.41 eV (46% of the mean size) in rev-vdW-DF2, 0.50 (55%) in r²SCAN+rVV10, 0.35 (39%) in optB88-vdW and 0.16 (18%) in RPBE. On average rev-vdW-DF2 put the 7 from the gas 0.56 eV (77%) too low, the 5 splittings on the surface 0.29 eV (31%) too low and the 3 recombinations 0.28 eV (22%) too high. In rev-vdW-DF2, 29 differences between them of over 0.2 eV (0.87 on average) were 58% off, and 86% had the right sign. So rev-vdW-DF2 missed our pass mark (0.2 eV and 25%, with differences under 50% off and 85% right in sign). RPBE met it. Trends between faces are barely tested. No measured case had a halogen, a precursor or a large ligand, or was on Mo or a silicide.", "A random 162 steps were searched again on PET-MAD alone, about three times as hard and from another seed. In rev-vdW-DF2 its top was over 0.1 eV lower (about 14% of a typical barrier) in 24, and that much higher in 11. Only 10 of the lower ones were converged saddles that lead to the products, and those were at most 0.5 eV lower.", "As a test of the program alone, VASP made r²SCAN+rVV10 single points on the same structures for 1099 steps of smaller fragments without spin. Its barriers differed from our DFT code's by a mean 0.004 eV (0.6% of their mean size), and by at most 0.03."], "outcome": "The top is a saddle that was converged on DFT's forces, with a negative curvature along its mode. DFT relaxations from its two sides gave the structures before and after it. Those could stop at 0.05 eV/Å, so either may be a shelf and no true minimum.", "top_above_the_reactants_eV": {"rev-vdW-DF2": 0.55, "r²SCAN+rVV10": 0.54, "optB88-vdW": 0.67, "RPBE": 0.76, "range": "0.22 eV, 35% of their mean size (0.13 eV without RPBE)"}, "reaction_energy_eV": {"rev-vdW-DF2": -0.07, "r²SCAN+rVV10": -0.08, "optB88-vdW": 0.04, "RPBE": 0.12, "range": "0.20 eV, of values near zero (0.12 eV without RPBE)", "signs": "differ"}, "rates": {"about": "By transition-state theory, at kT/h over the highest in free energy of the top and the two sides, with no tunnelling, diffusion or count of equivalent paths. Where two fragments meet, a constant is per site, and is to be multiplied by both coverages. The adsorbate's atoms vibrate harmonically on a rigid slab, with imaginary modes and those under 50 cm⁻¹ raised to that, which understates the entropy of what is loosely bound.", "°C": [200, 300, 400], "forward": {"rev-vdW-DF2_zero_point_change_to_the_top_eV": -0.17, "rev-vdW-DF2_prefactor_over_the_top_at_300_°C_per_s": "2.9e+12", "log10_rate_constant_per_s": {"rev-vdW-DF2": [8.4, 9.2, 9.7], "r²SCAN+rVV10": [8.5, 9.3, 9.8], "optB88-vdW": [7.2, 8.1, 8.9], "RPBE": [6.1, 7.3, 8.1], "range": [2.4, 2.0, 1.7], "range_without_RPBE": [1.3, 1.2, 0.9]}}, "backward": {"rev-vdW-DF2_zero_point_change_to_the_top_eV": 0.0, "rev-vdW-DF2_prefactor_over_the_top_at_300_°C_per_s": "6.7e+12", "log10_rate_constant_per_s": {"rev-vdW-DF2": [6.2, 7.4, 8.3], "r²SCAN+rVV10": [6.2, 7.4, 8.2], "optB88-vdW": [6.1, 7.3, 8.2], "RPBE": [5.9, 7.2, 8.0], "range": [0.3, 0.2, 0.3], "range_without_RPBE": [0.1, 0.1, 0.1]}}}, "in_rev-vdW-DF2": {"apart": {"(EtCp)*": "C to 1 Ni (×4)", "cyclo[C(CHCH3)CHCHCHCH]*": "C to 1 Ni (×5); C to 2 Ni", "H*": "H to 2 Ni"}, "along_the_path": {"before": {"eV_against_the_top_on_the_structures_mesh": -0.36, "parting_C5–H6_Å": 1.16, "bonded": "C to 1 Ni (×5); H to 1 Ni; C to 2 Ni"}, "top": {"eV_against_the_top_on_the_structures_mesh": 0.0, "parting_C5–H6_Å": 1.67, "bonded": "C to 1 Ni (×5); H to 1 Ni; C to 2 Ni"}, "after": {"eV_against_the_top_on_the_structures_mesh": -0.16, "parting_C5–H6_Å": 2.3, "bonded": "C to 1 Ni (×5); H to 1 Ni and 1 Si; C to 2 Ni"}}, "at_the_top": {"bonds_to_the_slab_Å": {"C5–Ni(s)": [2.05], "H6–Ni(s)": [1.5], "C8–Ni(s)": [2.13], "C9–Ni(s)": [2.1], "C11–Ni(s)": [2.14], "C13–Ni(s)": [2.29, 2.3], "C15–Ni(s)": [2.05]}, "own_bonds_Å": {"C1–C5": 1.51, "C5–C8": 1.44, "C8–C9": 1.47, "C9–C11": 1.47, "C11–C13": 1.44, "C8–C15": 1.47, "C13–C15": 1.45}, "bader_charge_e": -0.4, "bader_charges_e": {"C1": 0.04, "C5": -0.07, "C8": -0.08, "C9": -0.13, "C11": -0.11, "C13": -0.12, "C15": -0.13}, "work_function_eV": {"clean": 4.95, "with_it": 3.95}, "d_band_centre_of_the_bonded_atoms_when_clean_eV": -1.48, "largest_move_of_a_slab_atom_Å": 0.61, "wavenumbers_cm-1": "752i 76 82 116 171 217 222 242 294 315 362 427 480 551 594 640 678 724 755 788 859 874 951 958 975 1002 1025 1050 1092 1172 1186 1260 1288 1322 1346 1362 1396 1431 1441 1865 2923 2986 2994 3020 3026 3074 3092 3105", "structure_Å": "C1 0.00 0.00 2.81; H2 0.01 0.27 3.88; H3 0.87 0.46 2.33; H4 0.12 -1.09 2.73; C5 -1.30 0.45 2.19; H6 -1.67 -0.68 1.01; H7 -2.19 0.02 2.68; C8 -1.51 1.81 1.77; C9 -0.48 2.82 1.51; H10 0.50 2.73 2.00; C11 -1.15 4.12 1.52; H12 -0.62 5.03 1.83; C13 -2.56 3.91 1.75; H14 -3.23 4.67 2.16; C15 -2.82 2.49 1.82; H16 -3.65 2.05 2.38; Ni(s) -1.27 0.48 0.13; Ni(s) 0.39 2.38 -0.35; Ni(s) -2.04 4.79 -0.31; Ni(s) -3.74 2.95 0.05"}}, "run_times": ["a search for a fragment's poses with the learned potential PET-MAD (88 atoms): 714 s on 16 vCPUs (AMD EPYC).", "a search for a step's saddles with the learned potential PET-MAD (88 atoms): 817 s on 16 vCPUs (AMD EPYC).", "rev-vdW-DF2 search for a saddle and its ends in our DFT code, with the learned potential PET-MAD choosing the steps, 2 runs (88 atoms): 353 to 586 s each on 16 vCPUs (AMD EPYC).", "rev-vdW-DF2 relaxation of a slab in our DFT code (72 atoms): 23 s on 16 vCPUs (AMD EPYC).", "rev-vdW-DF2 single point on a slab in our DFT code, with a search for lower electronic states, 3 runs (72 to 88 atoms): 17 to 218 s each on 16 vCPUs (AMD EPYC).", "r²SCAN+rVV10 single point on a slab in our DFT code, with a search for lower electronic states, 2 runs (72 to 88 atoms): 100 to 217 s each on 16 vCPUs (AMD EPYC, Intel Xeon).", "optB88-vdW single point on a slab in our DFT code, with a search for lower electronic states, 2 runs (72 to 88 atoms): 37 to 67 s each on 16 vCPUs (AMD EPYC, Intel Xeon).", "RPBE single point on a slab in our DFT code, with a search for lower electronic states, 2 runs (72 to 88 atoms): 30 to 55 s each on 16 vCPUs (AMD EPYC).", "searches for saddles and their ends with a learned potential, and not DFT (88 atoms): 23 s on one shared H100.", "rev-vdW-DF2 force constants of an adsorbate by finite differences in our DFT code, 3 runs (88 atoms): 452 to 612 s each on 16 vCPUs (AMD EPYC, Intel Xeon)."]}